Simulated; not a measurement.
{"formula": "PbInMoF6", "space_group": "P-31c", "property": "effective masses", "method": {"name": "r²SCAN+U without spin–orbit coupling or phonons, as the bare bands' conductivity masses, averaged over each edge's carriers at 300 K", "program": "The DFT code and BoltzTraP2 26.3.1"}, "notes": ["A carrier's mass is the harmonic mean over directions.", "The distance to the next band is the least at one k-point, among the states within 0.1 eV of the edge.", "A density-of-states mass is that of one band with both spins which would hold as many carriers.", "Spin–orbit coupling on its heavy atoms can change the masses markedly.", "The moments are held in their order, which a real crystal may have lost at 300 K. Another order, even of nearly the same energy, can halve or double a heavy mass.", "These masses can depend strongly on the U, and with the same U two codes differed by a quarter in one of our tests. Real carriers in such a crystal may hop as small polarons, which are left out.", "Coordinates of k are in the reciprocal axes of the conventional cell.", "The remaining notes are on the crystal's structure and ground state.", "The gap in r²SCAN+U may be too narrow, but a U on Mo or W can also open a gap in a crystal that is really a metal.", "r²SCAN+U can choose the wrong magnetic order, or give one to a crystal that really has none."], "caution": "Some of these results are doubtful; see the notes after them.", "values": {"electron_mass_mₑ": 1.1, "electron_masses_by_direction_mₑ": {"in the ab plane": 1.1, "along c": 1.2}, "electron_density_of_states_mass_mₑ": 1.7, "effective_density_of_conduction_states_at_300_K_per_cm3": 5.5e+19, "conduction_bottom_at": "near k = (0.32, 0.31, 0.46)", "distance_to_the_next_conduction_band_of_its_spin_eV": 0.0, "distance_to_the_conduction_bottom_of_the_other_spin_eV": 0.14, "hole_mass_mₑ": 5.0, "hole_masses_by_direction_mₑ": {"in the ab plane": 6.4, "along c": 3.5}, "hole_density_of_states_mass_mₑ": 5.7, "effective_density_of_valence_states_at_300_K_per_cm3": 3.4e+20, "valence_top_at": "M", "distance_to_the_next_valence_band_of_its_spin_eV": 0.07, "distance_to_the_valence_top_of_the_other_spin_eV": 0.46}, "structure": {"cell": {"a": 6.313, "c": 9.616}, "sites": [["Pb", "2c", "1/3", "2/3", 0.25], ["In", "2b", 0, 0, 0], ["Mo", "2d", "2/3", "1/3", 0.25], ["F", "12i", 0.0473, 0.3937, 0.637]], "relaxed_in": "r²SCAN+U (U = 2.7 eV on Mo)", "starting_structure": "a calculated one from the Alexandria database"}, "ground_state": {"method": "r²SCAN+U", "program": "dft", "energy_above_hull_meV_per_atom": 103, "magnetic_order": "ferromagnetic", "kind_of_order_is_decided_in_this_method": false}, "notes_on_the_results": {"notes": ["Two bands of one spin meet at the conduction bottom, to within 5 meV.", "The remaining notes are on the crystal's structure and ground state.", "The lowest calculated mixture of competing phases rests on the fitted energy of Mo, with which that metal's compounds are usually off by 0.1 eV for each of its atoms, and seldom by over 0.3. Alloys and other metal-rich compounds of Mo are left out in r²SCAN+U, and one of them might lower the mixture.", "The magnetic order is undecided, since the lowest states are too close to rank with confidence.", "The gap depends on the order: in r²SCAN+U and on the same k-points, another state, with opposed spins and no net moment, has a gap that is 0.18 eV wider."], "on_the_method": {"known_error": "We have no test on magnets or on bands as narrow as its holes', whose masses depend strongly on the functional and the U, and whose real carriers often hop as small polarons."}}, "run_times": {"this_property": ["r²SCAN+U single point with band energies, 6 runs (18 atoms, 144 k-points, spin-polarised): from 15 s (bands at 1 k-point) to 1.8 min (bands at 320 k-points) on 16 vCPUs (Intel Xeon), summing to 4.7 min.", "BoltzTraP2, band interpolation and Boltzmann transport (18 atoms, 10 bands, 349 irreducible k-points): 6 s on 4 vCPUs (AMD EPYC).", "Together these used 75 vCPU-minutes."]}}